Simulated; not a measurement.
{"material": "amorphous SiO₂/largely crystalline HfO₂ with an oxide layer of 50% Cs and 50% Hg", "family": "dipole layers between amorphous silica and largely crystalline hafnia", "design": {"dopant": "Hg", "codopant": "Cs", "share": 50}, "added_cations_1e14_per_cm2": {"Cs": 3.63, "Hg": 3.63}, "method": "Learned potentials made this structure. NEP89 quenched the two films, and PET-MAD relaxed them, and then, with every mass set to 25 u, melted the middle of the stack at 5000 K, held it at 3200 K for 4.5 ps, cooled it to 1400 K in 9 ps and then to 100 K, and relaxed it. r²SCAN at 500 eV (PAW, Γ point, dipole correction) then relaxed it for up to 12 steps, towards 0.12 eV/Å. Atoms tagged 0 stayed where the potentials put them, and those tagged 2 moved as one body. The undoped stacks' and crystalline oxides' values were calculated beforehand in the DFT code, with the same PAW files. A threshold shift is the vacuum step of a blank, which is the same stack with a layer of HfO₂, less this stack's.", "check_against_measurements": "This method missed its check: for six elements, differences between mean shifts were 0.32 V off, where 0.25 was allowed and predicting no change gives 0.44. That supports a large change's direction, and not its size. The other quantities are unchecked. No measured shift was compared for Cs. No measured shift was compared for Hg.", "limits": "There is no silicon channel, gate metal or fixed charge, and the layer was put at the interface by hand. The potentials have no explicit long-range electrostatics. PET-MAD's energies favour large dipoles more than r²SCAN's do, so it probably exaggerates differences between layers. The slab's free faces can set its gap. The melt's height is fixed by an assumed volume for each oxide, which the added thickness mostly repeats.", "note": "This is one small glass. Its step scatters from glass to glass by 0.6 to 1.2 V, depending on the layer, so only the mean of many is a prediction. A state's shares are as the DFT code divides it among the atoms, and another division would give other shares.", "zero_of_the_shifts": "The blank only adds HfO₂ to HfO₂, which should shift nothing, yet its vacuum step lies 0.26 ± 0.05 V from that of the stack with no layer, for an unknown cause. So the zero of these shifts is unsure by about that much, and those from the blank were mostly more negative than the measured ones.", "threshold_shift_of_all_cells_V": {"mean": -1.656, "standard_error": 0.107, "cells": 99, "mean_from_the_stack_with_no_layer": -1.392}, "r2SCAN": {"vacuum_step_hafnia_less_silica_eV": 2.019, "slab_gap_eV": 1.881, "highest_filled_state_shares": {"O": 0.9, "Si": 0.0, "Hf": 0.04, "Hg": 0.06, "Cs": 0.0}, "lowest_empty_state_shares": {"O": 0.63, "Si": 0.16, "Hf": 0.01, "Hg": 0.16, "Cs": 0.04}, "threshold_shift_V": -3.026, "largest_force_left_eV_per_angstrom": 0.158, "dopants": {"Cs": {"effective_coordination_number": 2.78, "oxygen_bond_angstrom": 2.858, "share_of_its_oxygens_on_Si": 0.0, "share_of_its_oxygens_on_Hf": 1.0}, "Hg": {"effective_coordination_number": 2.79, "oxygen_bond_angstrom": 2.091, "share_of_its_oxygens_on_Si": 0.15, "share_of_its_oxygens_on_Hf": 0.85}}, "Si_O_Si_bridges": 47, "oxygens_on_one_Si": 2, "O_O_bonds": 0}, "structure_from_the_learned_potentials": {"cell_angstrom": [10.5, 10.5, 30.0], "elements": "O Si O Si O O O O O O Si O Si O O O O Si O Si O O O Si O O Si O O O O Si Si Si O O Si O Si O O O O O O O Si Si Si O Si O Si Si O Si O O O O Si O Si Si O O O O O O Si O O Hf O O Hf Hf Hf Hf O Hf O O Hf O Hf Hf Hf Hf O Hf O O O Hf O O Hf Hf O O O O O O O O O O O Hf Hf O O O O O Hf O Hf Hf O Hf Hf O O O Hf O O O O O O O Hf O O O O O O O O Hg Hg Cs O Hg O Cs Hg Cs O Cs O O", "tags": "01110011101001001010010001100110000011100011000111010000011110111111101121121222211212222111122112211222212212121121222121121112222112111112121111111111111111", "positions_angstrom": [[3.092, 1.121, 7.69], [0.302, 8.647, 11.448], [5.365, 5.894, 9.863], [5.799, 9.06, 10.897], [2.183, 6.984, 5.899], [3.866, 6.94, 7.94], [1.762, 2.196, 9.735], [10.188, 8.178, 10.031], [2.817, 0.749, 11.678], [9.058, 6.115, 8.608], [2.818, 9.86, 10.809], [5.565, 9.463, 7.532], [1.804, 0.98, 8.656], [0.218, 5.706, 10.542], [3.583, 2.873, 5.876], [0.832, 9.074, 6.538], [9.484, 1.489, 10.037], [8.568, 6.41, 7.098], [1.934, 10.102, 9.487], [7.041, 9.083, 8.093], [3.903, 4.361, 8.173], [9.606, 5.008, 12.786], [1.005, 6.893, 8.211], [4.42, 4.039, 6.659], [9.868, 6.897, 6.208], [5.626, 7.723, 11.782], [6.767, 1.255, 11.708], [9.535, 0.22, 5.53], [8.294, 2.97, 8.159], [0.511, 2.004, 12.088], [4.299, 9.423, 10.409], [8.001, 0.454, 6.062], [0.483, 0.132, 6.264], [3.167, 1.306, 6.085], [6.786, 10.088, 5.324], [8.024, 4.979, 6.475], [2.972, 5.0, 11.745], [7.132, 5.703, 11.868], [8.123, 4.492, 12.265], [7.524, 7.674, 7.34], [7.779, 2.079, 5.884], [0.487, 0.898, 7.711], [6.873, 8.887, 9.694], [7.506, 3.897, 13.631], [7.997, 10.326, 7.591], [5.934, 3.531, 6.866], [3.774, 6.914, 6.295], [8.242, 2.511, 9.706], [1.971, 2.102, 11.332], [10.427, 7.481, 12.533], [7.532, 3.424, 6.807], [4.454, 5.4, 12.291], [3.947, 5.738, 9.046], [5.308, 9.598, 5.935], [4.627, 8.132, 5.584], [0.841, 7.464, 6.687], [4.285, 0.281, 5.517], [6.902, 1.66, 10.123], [6.331, 10.202, 11.897], [10.159, 10.052, 11.86], [9.742, 1.087, 11.584], [4.343, 5.45, 5.831], [10.364, 6.712, 9.329], [5.656, 6.146, 11.441], [8.347, 3.684, 10.86], [1.75, 5.582, 12.663], [2.783, 3.39, 11.858], [2.851, 5.609, 10.242], [8.315, 1.305, 12.344], [1.712, 0.873, 5.453], [0.248, 5.928, 12.141], [5.723, 2.229, 12.381], [3.775, 3.085, 22.669], [6.681, 1.34, 19.121], [2.606, 1.418, 20.995], [8.975, 8.331, 24.624], [4.013, 4.336, 17.564], [10.272, 3.08, 24.252], [2.361, 8.332, 23.151], [5.024, 3.08, 24.253], [6.496, 10.08, 22.861], [6.696, 4.751, 19.308], [5.17, 4.888, 20.641], [9.024, 6.58, 22.666], [9.197, 10.053, 20.66], [8.975, 1.333, 24.623], [10.272, 6.58, 24.251], [10.273, 10.079, 24.252], [7.609, 1.33, 23.148], [1.416, 4.885, 19.12], [0.352, 6.626, 18.745], [4.054, 2.994, 20.574], [5.383, 3.088, 18.834], [9.024, 10.079, 22.666], [3.726, 8.333, 24.627], [3.91, 6.574, 20.619], [7.202, 1.261, 17.088], [3.726, 4.837, 24.628], [2.36, 4.834, 23.152], [8.951, 0.237, 17.059], [4.261, 3.405, 15.826], [0.916, 4.831, 24.674], [3.726, 1.334, 24.626], [8.976, 4.832, 24.624], [1.247, 6.582, 22.863], [7.904, 6.509, 19.018], [9.026, 3.081, 22.665], [6.169, 8.33, 24.672], [10.413, 1.236, 20.622], [6.497, 3.08, 22.863], [0.293, 3.126, 18.963], [5.023, 10.08, 24.253], [1.388, 1.399, 19.257], [5.106, 8.135, 20.436], [6.168, 1.33, 24.674], [8.236, 10.368, 18.965], [1.246, 3.081, 22.864], [1.247, 10.082, 22.864], [7.61, 4.83, 23.148], [7.829, 1.396, 20.983], [2.359, 1.332, 23.152], [9.32, 6.731, 20.507], [7.945, 8.362, 21.086], [7.609, 8.331, 23.149], [4.099, 9.923, 20.443], [2.546, 4.771, 20.996], [5.125, 1.257, 20.607], [3.775, 10.082, 22.668], [5.023, 6.58, 24.252], [6.496, 6.58, 22.861], [3.775, 6.583, 22.668], [7.887, 4.798, 21.046], [7.972, 3.174, 19.009], [0.918, 8.331, 24.676], [9.762, 1.168, 15.39], [0.327, 0.334, 17.898], [9.317, 3.144, 20.519], [2.869, 3.013, 18.909], [10.345, 4.951, 20.604], [0.918, 1.33, 24.676], [10.371, 8.484, 20.496], [6.168, 4.829, 24.674], [2.676, 10.13, 18.99], [1.936, 8.734, 11.591], [2.041, 4.698, 17.132], [8.515, 2.488, 14.68], [6.748, 8.291, 18.84], [5.716, 9.708, 15.725], [5.558, 10.076, 18.791], [5.128, 2.861, 14.177], [3.265, 5.972, 18.843], [1.474, 3.028, 15.077], [1.493, 8.39, 18.819], [8.718, 6.063, 16.334], [8.614, 9.018, 16.309], [0.78, 8.904, 15.236], [2.703, 8.27, 21.054], [5.71, 5.441, 17.665]]}, "structure_after_r2SCAN": {"cell_angstrom": [10.5, 10.5, 30.0], "elements": "O Si O Si O O O O O O Si O Si O O O O Si O Si O O O Si O O Si O O O O Si Si Si O O Si O Si O O O O O O O Si Si Si O Si O Si Si O Si O O O O Si O Si Si O O O O O O Si O O Hf O O Hf Hf Hf Hf O Hf O O Hf O Hf Hf Hf Hf O Hf O O O Hf O O Hf Hf O O O O O O O O O O O Hf Hf O O O O O Hf O Hf Hf O Hf Hf O O O Hf O O O O O O O Hf O O O O O O O O Hg Hg Cs O Hg O Cs Hg Cs O Cs O O", "tags": "01110011101001001010010001100110000011100011000111010000011110111111101121121222211212222111122112211222212212121121222121121112222112111112121111111111111111", "positions_angstrom": [[3.092, 1.121, 7.69], [0.293, 8.63, 11.467], [5.36, 5.886, 9.864], [5.811, 9.038, 10.908], [2.183, 6.984, 5.899], [3.866, 6.94, 7.94], [1.768, 2.184, 9.73], [10.182, 8.174, 10.031], [2.802, 0.719, 11.661], [9.058, 6.115, 8.608], [2.817, 9.831, 10.794], [5.565, 9.463, 7.532], [1.804, 0.98, 8.656], [0.215, 5.7, 10.544], [3.583, 2.873, 5.876], [0.832, 9.074, 6.538], [9.506, 1.461, 10.016], [8.568, 6.41, 7.098], [1.969, 10.087, 9.446], [7.041, 9.083, 8.093], [3.903, 4.361, 8.173], [9.602, 4.989, 12.779], [1.005, 6.893, 8.211], [4.42, 4.039, 6.659], [9.868, 6.897, 6.208], [5.722, 7.685, 11.767], [6.769, 1.258, 11.674], [9.535, 0.22, 5.53], [8.294, 2.97, 8.159], [0.507, 2.004, 12.073], [4.295, 9.354, 10.422], [8.001, 0.454, 6.062], [0.483, 0.132, 6.264], [3.167, 1.306, 6.085], [6.786, 10.088, 5.324], [8.024, 4.979, 6.475], [2.957, 4.994, 11.731], [7.084, 5.552, 11.922], [8.143, 4.391, 12.307], [7.524, 7.674, 7.34], [7.779, 2.079, 5.884], [0.487, 0.898, 7.711], [6.872, 8.89, 9.68], [7.624, 3.687, 13.644], [7.997, 10.326, 7.591], [5.934, 3.531, 6.866], [3.774, 6.914, 6.295], [8.269, 2.492, 9.71], [1.969, 2.091, 11.338], [10.417, 7.467, 12.533], [7.532, 3.424, 6.807], [4.418, 5.425, 12.284], [3.947, 5.738, 9.046], [5.308, 9.598, 5.935], [4.627, 8.132, 5.584], [0.841, 7.464, 6.687], [4.285, 0.281, 5.517], [6.927, 1.637, 10.078], [6.304, 10.217, 11.867], [10.188, 10.052, 11.839], [9.746, 1.076, 11.58], [4.343, 5.45, 5.831], [10.365, 6.708, 9.345], [5.665, 6.102, 11.458], [8.386, 3.66, 10.85], [1.744, 5.574, 12.646], [2.793, 3.383, 11.82], [2.838, 5.601, 10.218], [8.311, 1.272, 12.31], [1.712, 0.873, 5.453], [0.233, 5.918, 12.152], [5.725, 2.268, 12.291], [4.535, 2.857, 22.787], [7.44, 1.124, 19.289], [3.368, 1.184, 21.084], [9.736, 8.104, 24.742], [4.734, 4.106, 17.705], [11.032, 2.852, 24.37], [3.121, 8.105, 23.269], [5.784, 2.853, 24.371], [7.256, 9.853, 22.979], [7.458, 4.505, 19.392], [5.94, 4.678, 20.724], [9.785, 6.352, 22.784], [9.931, 9.816, 20.777], [9.735, 1.106, 24.741], [11.032, 6.352, 24.369], [11.034, 9.852, 24.37], [8.37, 1.103, 23.266], [2.168, 4.687, 19.284], [1.1, 6.41, 18.876], [4.809, 2.767, 20.711], [6.131, 2.844, 18.973], [9.784, 9.852, 22.784], [4.487, 8.106, 24.745], [4.68, 6.36, 20.752], [7.83, 1.032, 17.21], [4.486, 4.61, 24.746], [3.12, 4.606, 23.27], [9.684, 0.146, 17.131], [4.831, 2.929, 16.042], [1.677, 4.603, 24.792], [4.486, 1.106, 24.744], [9.736, 4.604, 24.742], [2.007, 6.355, 22.981], [8.647, 6.275, 19.116], [9.786, 2.853, 22.783], [6.929, 8.102, 24.79], [11.168, 0.975, 20.646], [7.258, 2.852, 22.981], [1.05, 2.951, 19.104], [5.784, 9.852, 24.371], [2.137, 1.216, 19.325], [5.857, 7.925, 20.595], [6.928, 1.103, 24.792], [9.042, 10.155, 19.021], [2.007, 2.853, 22.982], [2.007, 9.855, 22.982], [8.371, 4.603, 23.266], [8.601, 1.156, 21.096], [3.119, 1.104, 23.27], [10.071, 6.514, 20.63], [8.689, 8.13, 21.176], [8.37, 8.104, 23.266], [4.824, 9.706, 20.602], [3.312, 4.555, 21.108], [5.888, 1.041, 20.757], [4.535, 9.854, 22.786], [5.783, 6.352, 24.37], [7.256, 6.352, 22.979], [4.536, 6.356, 22.786], [8.646, 4.56, 21.133], [8.738, 2.921, 19.121], [1.678, 8.103, 24.794], [10.216, 1.34, 15.492], [1.157, 0.367, 17.747], [10.076, 2.931, 20.644], [3.618, 2.805, 19.026], [11.107, 4.747, 20.745], [1.678, 1.102, 24.794], [11.123, 8.27, 20.581], [6.928, 4.602, 24.792], [3.434, 9.927, 19.056], [1.934, 8.695, 11.549], [2.784, 4.508, 17.257], [8.785, 2.46, 14.811], [7.482, 8.053, 18.986], [5.506, 10.16, 16.454], [6.318, 9.847, 19.007], [5.36, 2.677, 14.213], [4.051, 5.752, 18.953], [1.91, 3.04, 15.29], [2.256, 8.169, 18.91], [9.533, 6.158, 16.454], [9.672, 8.975, 16.255], [1.678, 9.158, 15.224], [3.438, 8.056, 21.143], [6.48, 5.124, 17.696]]}, "run_times": ["melt and quench of 2 cells with the learned potential PET-MAD, 64 runs (158 atoms): 2,548 to 8,130 s each on 4 vCPUs (AMD EPYC, Intel Xeon).", "r²SCAN relaxation, 119 runs (158 atoms): 164 to 1,508 s each on 16 vCPUs (AMD EPYC, Intel Xeon).", "HSE06 single point, 3 runs (158 atoms): 474 to 675 s each on 16 vCPUs (AMD EPYC)."]}